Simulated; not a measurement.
{"formula": "In15Bi", "space_group": "P-6m2", "property": "Bader charges", "method": {"name": "r²SCAN, with Bader's analysis of the density", "program": "our DFT code", "known_error": "In our tests on over 100 crystals, our DFT code's and VASP's mean charges of an element differed by 0.01 e in the median, and by about 0.3 e at most, in perchlorates, where our DFT code's match a calculation with all the electrons."}, "notes": ["Sites are numbered by element in the order of the structure's list, and are given only where an element's atoms differ by 0.05 e or more.", "A Bader charge is not an oxidation state: in a salt it's usually smaller, and in an alloy it also counts how the atoms share the space.", "Our own script averages the atoms' charges, and gives any maximum of the density on a bond between two like atoms of a non-metal or metalloid to those atoms.", "Electrons between the atoms, as in an electride, count as an atom's unless the density has a maximum there.", "The values leave out spin–orbit coupling."], "values": {"mean_charges_e": {"In": 0.02, "Bi": -0.29}, "charges_of_unlike_sites_e": {"In1": 0.0, "In2": -0.01, "In3": 0.0, "In4": 0.05, "In5": 0.02}, "mean_basin_volumes_Å3": {"In": 26.6, "Bi": 31.8}}, "structure": {"cell": {"a": 6.704, "c": 11.076}, "sites": [["In", "1a", 0, 0, 0], ["In", "2h", "1/3", "2/3", 0.2489], ["In", "3j", 0.4989, 0.5011, 0], ["In", "3k", 0.4999, 0.5001, 0.5], ["In", "6n", 0.8324, 0.1676, 0.2466], ["Bi", "1b", 0, 0, 0.5]], "relaxed_in": "r²SCAN", "starting_structure": "a calculated one, made by putting other elements into a structure from the Materials Project or the Crystallography Open Database and relaxing it with the learned potential PET-OMat"}, "ground_state": {"method": "r²SCAN", "program": "our DFT code", "energy_above_hull_meV_per_atom": 55, "magnetic_order": "none"}, "run_times": {"this_property": ["Our DFT code, r²SCAN single point with Bader charges (16 atoms, 600 k-points): 29 s on 16 vCPUs (AMD EPYC)."]}}